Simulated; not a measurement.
{"formula": "RbUTaO6", "space_group": "Imma", "property": "Bader charges", "method": {"name": "r²SCAN, with Bader's analysis of the density", "program": "our DFT code", "known_error": "In our tests on over 100 crystals, our DFT code's and VASP's mean charges of an element differed by 0.01 e in the median, and by about 0.3 e at most, in perchlorates, where our DFT code's match a calculation with all the electrons."}, "notes": ["Sites are numbered by element in the order of the structure's list, and are given only where an element's atoms differ by 0.05 e or more.", "A Bader charge is not an oxidation state: in a salt it's usually smaller, and in an alloy it also counts how the atoms share the space.", "Our own script averages the atoms' charges, and gives any maximum of the density on a bond between two like atoms of a non-metal or metalloid to those atoms.", "The values leave out spin–orbit coupling.", "The remaining notes are on the crystal's structure and ground state.", "Where empty 5f levels set the gap, that in r²SCAN can be far narrower than a hybrid functional's, and we haven't tested it against measurement.", "With spin–orbit coupling a gap in r²SCAN is usually too narrow, so it needn't be nearer the real one than the gap without."], "structure": {"cell": {"a": 7.438, "b": 7.846, "c": 10.717}, "sites": [["Rb", "4e", 0, 0.25, 0.5989], ["U", "4a", 0, 0, 0], ["Ta", "4c", 0.25, 0.25, 0.25], ["O", "4e", 0, 0.25, 0.305], ["O", "4e", 0, 0.25, 0.9259], ["O", "16j", 0.197, 0.0694, 0.1246]], "relaxed_in": "r²SCAN", "starting_structure": "a calculated one from the Alexandria database"}, "values": {"mean_charges_e": {"Rb": 0.93, "U": 3.05, "Ta": 3.07, "O": -1.17}, "charges_of_unlike_sites_e": {"O1": -1.26, "O2": -1.12, "O3": -1.17}, "mean_basin_volumes_Å3": {"Rb": 31.3, "U": 14.2, "Ta": 9.0, "O": 16.5}}, "ground_state": {"method": "r²SCAN", "program": "our DFT code", "energy_above_hull_meV_per_atom": 22, "magnetic_order": "none"}, "run_times": {"this_property": ["Our DFT code, r²SCAN single point with Bader charges (18 atoms, 5×5×5 k-mesh): 74 s on 4 vCPUs (Intel Xeon)."]}}